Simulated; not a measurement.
{"formula": "Ga3ThBr7", "space_group": "Cm", "property": "orbital make-up of the electronic states", "method": {"name": "r²SCAN+rVV10, with Löwdin's projections of the states", "program": "our DFT code", "known_error": "In our tests on 61 crystals, our DFT code and VASP agreed within 0.05 eV on a centre and 1 point on a share nine times in ten, but another choice of orbitals often changes a share by 10 to 60% of itself, and typically moves a centre by 0.1 eV, or by 0.3 for an early metal's d and 0.7 for a metal's p."}, "notes": ["Our DFT code projects the states on free atoms' orbitals, made orthogonal by Löwdin's method, and our own script averages over energy, so counts and shares are approximate.", "A shell's centre is the mean energy of the middle 80% of its filled states, over all its element's atoms, and its marks are the means around their 10% and 90% points. Its count includes its share of the bonds, so a formally empty shell has one too.", "Energies are from the valence-band top, and states are counted down to −12 eV, or −17 for Ga 4s, Ga 4p, Th 6d and Br 4p. A shell may have gaps between its marks, so its centre is a mean and needn't be a level. Weight in a distant band can pull a mark far out, and the centre too.", "The shares of the highest filled and the lowest empty state are means over any states that are degenerate with them. Those within 0.3 eV can differ, since a flatter band nearby can outweigh that state.", "In reality the 5f states of Th are much changed by spin–orbit coupling and by correlation, which are left out, so their figures are only a rough guide.", "The rest of the states lies in shells that aren't named, such as most elements' outer s, or in no orbital, as between the atoms. Most metals' empty p shells aren't projected on, so their neighbours' counts and shares take in part of that weight.", "The d shell of Th is wide enough to take in part of the neighbours' states, so its weight in the filled states can be too high.", "The f shell of Th is empty in the free atom, so its count is mixed in from other states, and its weight in the filled states depends much on the projection.", "r²SCAN puts the empty f levels of Th too low, so their share of the lowest empty states can be too high.", "These states are calculated without spin–orbit coupling, which would split Br 4p, Th 5f and Th 6d.", "The remaining notes are on the crystal's structure and ground state.", "The gap of a halide in r²SCAN+rVV10 is typically 25 to 35% too narrow, by our tests."], "caution": "The crystal's structure or ground state is in some doubt; see the notes after the results.", "values": {"filled_shells": {"Ga 4s": {"electrons_per_atom": 1.9, "centre_eV": -2.81, "lower_mark_eV": -4.9, "upper_mark_eV": -0.2}, "Ga 4p": {"electrons_per_atom": 0.9, "centre_eV": null, "lower_mark_eV": null, "upper_mark_eV": -0.8}, "Th 6d": {"electrons_per_atom": 2.1, "centre_eV": null, "lower_mark_eV": null, "upper_mark_eV": -1.4}, "Th 5f": {"electrons_per_atom": 0.6, "centre_eV": -1.55, "lower_mark_eV": -2.9, "upper_mark_eV": -0.3}, "Br 4p": {"electrons_per_atom": 5.3, "centre_eV": -2.08, "lower_mark_eV": -3.8, "upper_mark_eV": -0.8}}, "shares_within_0.3_eV_of_the_valence_band_top_percent": {"Br 4p": 54, "Ga 4s": 37, "Ga 4p": 4, "Th 5f": 3, "Th 6d": 1, "the rest": 1}, "shares_within_0.3_eV_of_the_conduction_band_bottom_percent": {"Th 5f": 70, "Ga 4p": 19, "Th 6d": 5, "Br 4p": 2, "the rest": 4}, "shares_of_the_highest_filled_state_percent": {"Br 4p": 54, "Ga 4s": 38, "Ga 4p": 3, "Th 5f": 3, "the rest": 1}, "shares_of_the_lowest_empty_state_percent": {"Ga 4p": 65, "Th 6d": 12, "Th 5f": 10, "Br 4p": 4, "Ga 4s": 2, "the rest": 8}}, "structure": {"cell": {"a": 10.614, "b": 9.882, "c": 7.802, "beta": 113.92}, "sites": [["Ga", "2a", 0, 0, 0], ["Ga", "4b", -0.022, 0.2621, 0.4228], ["Th", "2a", 0.3826, 0, 0.8572], ["Br", "2a", 0.0718, 0, 0.701], ["Br", "2a", 0.3029, 0, 0.1786], ["Br", "2a", 0.5694, 0, 0.664], ["Br", "4b", 0.0823, 0.3093, 0.0931], ["Br", "4b", 0.2948, 0.2388, 0.6269]], "relaxed_in": "r²SCAN+rVV10", "starting_structure": "a calculated one from the Alexandria database"}, "ground_state": {"method": "r²SCAN+rVV10", "program": "our DFT code", "energy_above_hull_meV_per_atom": 110, "magnetic_order": "none"}, "notes_on_the_results": {"notes": ["Part of Ga 4p lies far down, among the s bands, which pull its lower mark down to −14.3 eV, and can pull its centre too, which comes out at −3.88 eV, so neither is given as a value.", "Part of Th 6d lies far down, among the s bands, which pull its lower mark down to −14.2 eV, and can pull its centre too, which comes out at −3.99 eV, so neither is given as a value.", "The remaining notes are on the crystal's structure and ground state.", "The crystal's relaxation moved far from the starting structure."]}, "run_times": {"this_property": ["Our DFT code, r²SCAN+rVV10 single point with density of states (11 atoms, 4×4×4 k-mesh, 8×8×8 k-mesh for the density of states): 81 s on 16 vCPUs (Intel Xeon)."]}}